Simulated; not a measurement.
{"formula": "NaPu3Cl8", "space_group": "R-3m", "property": "relaxed structure and formation energy", "method": {"name": "r²SCAN+rVV10", "program": "dft", "known_error": "On compounds of Pa to Cm in our tests, with or without rVV10, it missed over 50 measured formation enthalpies by 0.07 to 0.08 eV per atom and 147 volumes by 2.2% on average."}, "notes": ["A learned potential took the relaxation's first steps, and DFT finished it. No distortion of lower symmetry was looked for, except any that an order of spins or orbitals brings, so the crystal may be unstable against one.", "The values with spin–orbit coupling rest on a further run, with no atom moved and the spins started along c. All the others leave it out. With Pa to Cm we haven't tested the coupling's effect on the formation energy against measurement, and it can differ much between functionals and between programs.", "The hull is built from a list of measured and predicted phases of these elements, in the same method. Most of those were relaxed by a learned potential and then loosely by DFT, which in a few left the potential's cell as it was.", "In our tests the cohesive energies of Th to Cm missed by up to 1 eV per atom.", "The density takes Pu's mass number as 244.", "The states at the Fermi level are averaged over about 0.1 eV.", "A label such as Cl1 counts that element's sites, in the structure's order.", "The formation energy is relative to bcc Na, distorted δ-Pu (not its usual form, antiferromagnetic in r²SCAN+rVV10, unlike the real metal) and Cl₂ molecules.", "Our list of phases has no other structure of this formula, so none was compared.", "A partly filled 5f shell has several states in r²SCAN, and a calculation can end in one that is up to 0.1 eV per atom above the lowest, with another gap and another ranking of the magnetic orders. In our tests, r²SCAN's volumes for metals with moments on plutonium ran from 6% too small to 10% too large. In our tests, r²SCAN put plutonium's dihalides, Pu₂Cl₅ and Pu₂Br₅ 50 to 150 meV per atom below mixtures of the metal and the trihalide. That is doubtful, since a study of the phase diagram of Pu and PuCl₃ found no lower chloride (Los Alamos report LADC-5728).", "The moments on plutonium are the spins alone, without the orbital moment, which opposes the spin and is usually as large or larger. The real moments on plutonium, and their order, may be quite different, and in many such metals they vanish. With five 5f electrons plutonium's real moment is about 1 μB at most, and with six it is zero, so a larger spin here doesn't mean a larger real moment.", "Plutonium has no stable isotope, so this crystal is radioactive.", "Without a U, r²SCAN+rVV10 can turn an insulating oxide or halide with moments into a metal.", "r²SCAN+rVV10 can give a metal moments that are too large, or that the real one lacks, and can choose the wrong order."], "caution": "Some of these results are doubtful; see the notes after them.", "structure": {"cell": {"a": 9.57, "c": 11.778}, "sites": [["Na", "3a", 0, 0, 0], ["Pu", "9e", 0.5, 0, 0], ["Cl", "6c", 0, 0, 0.2515], ["Cl", "18h", 0.1664, 0.8336, 0.5827]], "relaxed_in": "r²SCAN+rVV10", "before_relaxation": {"source": "a calculated one from the Alexandria database", "space_group": "R-3m", "cell": {"a": 8.441, "c": 18.579}, "sites": [["Na", "3a", 0, 0, 0], ["Pu", "9e", 0.5, 0, 0], ["Cl", "6c", 0, 0, 0.2547], ["Cl", "18h", 0.1639, 0.8361, 0.5904]]}}, "values": {"formation_energy_eV_per_atom": -2.402, "energy_above_hull_meV_per_atom": 20, "cohesive_energy_eV_per_atom": 4.3, "band_gap_eV": 0.0, "states_at_fermi_level_per_eV_per_atom": 1.01, "unenhanced_sommerfeld_coefficient_mJ_per_K2_per_mol_of_atoms": 2.38, "density_g_per_cm3": 5.54, "volume_Å3_per_atom": 25.95, "magnetic_order": "ferromagnetic", "kind_of_order_is_decided_in_this_method": true, "net_moment_μB_per_formula_unit": 17.0, "formation_energy_with_spin_orbit_eV_per_atom": -2.333, "band_gap_with_spin_orbit_eV": 0.0, "states_at_fermi_level_with_spin_orbit_per_eV_per_atom": 0.93, "dimensions_of_bonding": 3, "is_polar": false, "nearest_neighbours_Å": {"Pu–Cl": 2.93, "Na–Cl": 2.94}, "neighbours": {"Na": "8 Cl (6 at 2.94 and 2 at 2.96 Å) [NaCl₈ cube]", "Pu": "8 Cl (6 at 2.93 and 2 at 2.94 Å) [PuCl₈ cube]", "Cl1": "3 Pu at 2.93 Å and 1 Na at 2.96 Å", "Cl2": "3 Pu (2 at 2.93 and 1 at 2.94 Å) and 1 Na at 2.94 Å"}, "lowest_mixture_of_other_formulas": [{"formula": "NaPu2Cl6", "space_group": "P-3", "share_of_atoms": 0.75, "formation_energy_eV_per_atom": -2.449, "structure_is_from": "our own calculations"}, {"formula": "Pu2Cl5", "space_group": "C2/c", "share_of_atoms": 0.233, "formation_energy_eV_per_atom": -2.505, "structure_is_from": "OQMD"}, {"formula": "Pu", "share_of_atoms": 0.017}], "energy_above_that_mixture_meV_per_atom": 20}, "notes_on_the_results": {"notes": ["The crystal's relaxation moved far from the starting structure.", "The crystal's structure is within 0.1 Å of space group Pm-3m.", "Through its 8 Cl, Na shares edges with 12 Pu. Through its 8 Cl, Pu shares edges with 4 Na and 8 Pu.", "The crystal's strongest bonds, judged by their lengths, formed layers before its relaxation, and now form a three-dimensional network. A bond that joins them, Pu–Cl, has shortened from 4.78 to 2.94 Å.", "Its Fermi level lies less than 0.1 eV below a gap of about 0.6 eV, with 1 hole between them for every 12 atoms. DFT can miss strong correlation in the 5f bands of plutonium, so the real states at the Fermi level may be quite different."]}, "run_times": {"relaxation_and_ground_state": ["The learned potential PET-OMat, first guess at the structure, which DFT may not use (12 atoms): 9 s on 4 vCPUs (AMD EPYC).", "r²SCAN+rVV10 single point, 2 runs (12 atoms, spin-polarised): 32 s (80 k-points, light settings) and 60 s (3×3×3 k-mesh) on 4 vCPUs.", "r²SCAN+rVV10 single point, 12 runs (spin-polarised, light settings): from 16 s (12 atoms, 98 k-points) to 1.8 min (24 atoms, 40 k-points) on 16 vCPUs, summing to 8.3 min.", "r²SCAN+rVV10 relaxation, 7 runs (spin-polarised): from 54 s (12 atoms, 128 k-points, 2 steps) to 33 min (24 atoms, 250 k-points, 4 steps) on 16 vCPUs, summing to 72 min.", "r²SCAN+rVV10 single point with band energies, 2 runs (12 atoms, 500 k-points, spin-polarised): 66 s (bands at 3 k-points) and 90 s (bands at 100 k-points) on 16 vCPUs (AMD EPYC).", "r²SCAN+rVV10 single point with density of states (12 atoms, 54 k-points, 432-point k-mesh for the density of states, spin-polarised): 40 s on 16 vCPUs (AMD EPYC).", "r²SCAN+rVV10+SOC single point with density of states (12 atoms, 54 k-points, 432-point k-mesh for the density of states): 2.9 min on 16 vCPUs (AMD EPYC).", "Together these used 23 vCPU-hours."]}}